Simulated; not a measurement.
{"material": "amorphous Sb₂₄Ge₈S₆₈", "nominal_atomic_percent": {"Ge": 8.0, "S": 68.0, "Sb": 24.0}, "how_its_cells_were_made": "A learned potential (a NEP) cooled 6 melts of about 100 atoms (starting temperature 1200 K) at 0.7 K/ps, under 0.3 GPa, and another, PET-MAD, annealed them. VASP, in r²SCAN+rVV10 without spin, then relaxed each glass's atoms and volume at 0 K. The melts were cooled under a load, which was chosen to bring six trial glasses near their measured densities. So fast a quench leaves more disorder than a real glass has, and the composition may really crystallise or unmix.", "cells": 6, "density": {"method": "The volume that VASP's r²SCAN+rVV10 gave after the learned potential's quench.", "known_error": "It was about 4% under the measured density in 32 chalcogenide glasses and films.", "g_per_cm3": 3.47}, "thermal_conductivity": {"method": "Calculated by the harmonic theory of Allen and Feldman, in r²SCAN+rVV10 without spin, by our plane-wave PAW DFT code. That relaxed each cell's atoms again at its volume, to 0.003 eV/Å, and found its force constants by perturbation theory, at 300 eV and Γ. They were interpolated to 4×4×4 wavevectors, with the long-ranged forces of the Born charges. Those forces are left out in cells 2 and 3, where the filled and empty levels at that k-point, which may be a defect's, lie within 0.5 eV, and the levels there are smeared by 0.05 eV. A mode's diffusivity sums its couplings to the others by the heat flux, and we gave that sum's delta function a Gaussian's standard deviation of 0.52 to 0.55 meV, which is four spacings of the lower half of the modes. The modes have Bose–Einstein statistics, and the structure is frozen at every temperature. Anharmonicity, the long free paths of sound waves, any electrons' heat and a film's interfaces are left out.", "known_error": "It usually reads low, and it failed its check on changes. For about 35 chalcogenide glasses and films at room temperature, it gave a median of about 0.75 of the measured value, and 0.6 to 1.15 for eight in ten. Most bulk selenides read about 0.7, as did Ge₂Sb₂Te₅, the best-measured film, while one laboratory's films and two Te-rich glasses mostly read high. It followed the changes among bulk Ge–Ga–Se glasses, but among like tellurides it did worse than assuming none. Other temperatures are unchecked, and many such glasses soften or crystallise below 600 K.", "numerical_tests": "In tests on about ten chalcogenide cells, another k-point moved the value at 300 K by up to 4%, and the recommended 500 eV by about 1% at most. Leaving out the Born charges' forces lowered it by 2 to 6%. VASP's force constants, with our own sum, gave 7% more in one cell. Twice the atoms moved GeSe₂'s by −1 ± 3%.", "cautions": ["Some of these results are doubtful; see the notes after them."], "at_300_k_w_per_m_k": 0.18, "its_standard_error_over_the_cells": 0.005, "by_cell_at_300_k_w_per_m_k": {"1": 0.183, "2": 0.164, "3": 0.168, "4": 0.199, "5": 0.181, "6": 0.188}, "thermal_diffusivity_at_300_k_mm2_per_s": 0.131, "by_temperature_w_per_m_k": {"100 K": 0.149, "150 K": 0.165, "200 K": 0.173, "250 K": 0.178, "300 K": 0.18, "400 K": 0.183, "500 K": 0.185, "600 K": 0.185}, "notes_on_the_results": {"cautions": ["In cells 3 and 5, some interpolated modes away from Γ are imaginary, and are left out."]}}, "minimum_thermal_conductivity": {"method": "Cahill and Pohl's formula, for comparison, with the speeds of sound from Voigt's averages of VASP's r²SCAN+rVV10 elastic constants. For those a learned potential proposed how the ions follow a strain.", "known_error": "It reads high. For about 35 chalcogenides, the value at 300 K was a median 1.3 times the measured one, and 1.1 to 2.1 for eight in ten. Such cells' Young's moduli average about 14% under the measured ones, so the speeds are probably a little low.", "longitudinal_and_transverse_speeds_km_per_s": [2.62, 1.44], "at_300_k_w_per_m_k": 0.33, "at_high_temperature_w_per_m_k": 0.34}, "thermodynamics": {"method": "Our harmonic sums over the same r²SCAN+rVV10 modes of our DFT code, at constant volume.", "known_error": "They weren't checked against measurements. They leave out anharmonicity, expansion, the glass transition and the configurational entropy.", "heat_capacity_j_per_g_k": {"100 K": 0.251, "150 K": 0.319, "200 K": 0.359, "250 K": 0.383, "300 K": 0.398, "400 K": 0.415, "500 K": 0.423, "600 K": 0.428}, "vibrational_entropy_at_300_k_j_per_k_and_mole_of_atoms": 34.6, "zero_point_energy_mev_per_atom": 36.6}, "vibrations": {"method": "Our sums over the same harmonic r²SCAN+rVV10 modes and Allen–Feldman diffusivities of our DFT code, with the cells pooled. A participation ratio is 1 where all atoms share a mode's energy equally.", "known_error": "They weren't checked against measurements. In four cells of various glasses, VASP's wavenumbers agreed within about 5 cm⁻¹ (root mean square). So small a cell describes the lowest band poorly, and overstates a localised mode's participation ratio.", "columns": ["per cent of the modes", "their mean diffusivity in mm²/s", "per cent of the conductivity at 300 K", "their mean participation ratio at Γ", "per cent of the infrared intensity at Γ, by the Born charges of cells 1, 4, 5 and 6"], "by_wavenumber_per_cm": {"0 to 50": [11.2, 0.366, 34.4, 0.35, 1.2], "50 to 100": [19.0, 0.189, 30.0, 0.38, 5.0], "100 to 150": [16.7, 0.117, 16.1, 0.34, 8.9], "150 to 200": [10.8, 0.066, 5.7, 0.22, 12.0], "200 to 250": [4.5, 0.04, 1.4, 0.08, 9.3], "250 to 300": [12.1, 0.076, 6.7, 0.17, 32.0], "300 to 350": [12.0, 0.055, 4.6, 0.14, 15.3], "350 to 400": [6.8, 0.02, 0.9, 0.08, 9.0], "400 to 450": [3.7, 0.012, 0.3, 0.05, 6.0], "450 to 500": [2.2, 0.002, 0.0, 0.03, 0.8], "500 to 550": [1.0, 0.003, 0.0, 0.02, 0.3], "550 to 600": [0.1, 0.0, 0.0, 0.02, 0.1]}}, "dielectric_response": {"method": "Perturbation theory in r²SCAN+rVV10 by our DFT code, on one shifted k-point, with the ions' part from the harmonic modes at Γ. One soft mode can dominate that part in a cell, so these are medians over cells 1, 4, 5 and 6.", "known_error": "These weren't checked against measurements, and defect levels in a quenched cell's gap can inflate them. In 99 chalcogenide cells the electronic constant was a median 6% above that of a method in VASP, and the static one 9%.", "electronic_dielectric_constant": 6.93, "static_dielectric_constant": 14.6, "mean_born_charges_e": {"Ge": 2.74, "S": -1.44, "Sb": 3.18}}, "run_times": ["r²SCAN+rVV10 relaxation, perturbation theory with a field and Allen–Feldman sums in our DFT code, 4 runs (100 atoms): 631 to 654 s each on 16 vCPUs (AMD EPYC).", "r²SCAN+rVV10 relaxation, perturbation theory and Allen–Feldman sums in our DFT code, 2 runs (100 atoms): 562 to 615 s each on 16 vCPUs (AMD EPYC)."]}